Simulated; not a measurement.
{"formula": "PdPb2", "space_group": "I4/mcm", "property": "relaxed structure and ground state", "method": {"name": "r²SCAN0", "program": "dft", "in_general": "The crystal is relaxed with density functional theory in a plane-wave PAW code, using r²SCAN0, a hybrid of r²SCAN with a quarter of exact exchange, with spin. DFT starts from a learned potential's guess (PET-MAD or PET-OMat) where that lies near the starting structure, and from the starting structure too where the guess goes far. A few collinear magnetic orders are tried wherever a moment survives, and the relaxation keeps the starting symmetry unless such an order lowers it. All this is at 0 K, for perfectly ordered crystals, without zero-point energy, spin–orbit coupling, a Hubbard U or long-range dispersion forces. Here r²SCAN relaxes each crystal first and searches its magnetic orders. r²SCAN0 then relaxes it again on a coarser k-mesh, and its energy is corrected to the usual mesh by the change that r²SCAN shows between the two. In HSE06, where we tested it, that leaves an error of about 2 meV per atom in an insulator, and up to 20 in a metal. Where both functionals give a crystal no moments and a gap of over 0.15 eV, and r²SCAN shows that the coarser mesh displaces its structure, that is corrected in the same way."}, "notes": ["r²SCAN0 began from r²SCAN's result, and ran on a coarser k-mesh. Its energy is corrected to the usual mesh by the change that r²SCAN shows between the two, which in a metal leaves it uncertain by 5 to 20 meV per atom."], "values": {"volume_Å3_per_atom": 23.13, "density_g_per_cm3": 12.46, "formation_energy_eV_per_atom": -0.314, "band_gap_eV": 0.0, "magnetic_order": "none"}, "structure": {"cell": {"a": 6.804, "c": 5.996}, "sites": [["Pd", "4a", 0, 0, 0.25], ["Pb", "8h", 0.1635, 0.6635, 0]], "relaxed_in": "r²SCAN0", "starting_structure": "a measured one from the Crystallography Open Database", "before_relaxation": {"space_group": "I4/mcm", "cell": {"a": 6.865, "c": 5.844}, "sites": [["Pd", "4a", 0, 0, 0.25], ["Pb", "8h", 0.1636, 0.6636, 0]]}}, "measured": ["Measured at an unlisted temperature: a = 6.865 Å and c = 5.844 Å (Havinga et al., Journal of the Less-Common Metals 27, 169, 1972; COD 1524520). The relaxed volume is 0.8% larger. In the measured cell, the relaxed fractional coordinates put every atom within 0.01 Å of its measured place."], "notes_on_the_results": {"notes": ["Relaxed PdPb₂: space group I4/mcm, 6 atoms in the primitive cell, 23.13 Å³ per atom, 12.46 g/cm³", "Neighbours: Pd has 8 Pb at 2.95 Å and 2 Pd at 3.00 Å. Pb has 4 Pd at 2.95 Å and 11 Pb at 3.15 to 3.73 Å.", "Formation energy: −0.314 eV per atom, from fcc Pd (space group Fm-3m, ferromagnetic in the lowest state that our search found in r²SCAN0, unlike the real metal) and fcc Pb (space group Fm-3m).", "Magnetism: no moments. No lower state with moments came from a search in r²SCAN, or from a start with high spins in r²SCAN0.", "r²SCAN had relaxed the crystal to 23.63 Å³ per atom.", "Band gap (r²SCAN0): none, so it is a metal."]}, "run_times": {"this_calculation": ["r²SCAN single point, 12 runs: from 4 s (6 atoms, 5×5×5 k-mesh) to 16 s (12 atoms, 108 k-points, spin-polarised, light settings) on 4 vCPUs (AMD EPYC), summing to 2.1 min.", "r²SCAN single point (12 atoms, 108 k-points, spin-polarised, light settings): 13 s on 16 vCPUs (AMD EPYC).", "r²SCAN relaxation (6 atoms, 256 k-points, 4 steps): 11 s on 4 vCPUs (AMD EPYC).", "r²SCAN0 single point, 3 runs (6 atoms, 5×5×5 k-mesh): from 64 s to 2.1 min (spin-polarised) on 16 vCPUs (AMD EPYC), summing to 5.2 min.", "r²SCAN0 relaxation (6 atoms, 5×5×5 k-mesh, 5 steps): 3.0 min on 16 vCPUs (AMD EPYC).", "Together these used 2.4 vCPU-hours."]}}